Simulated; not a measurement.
{"formula": "SrAu3Zn", "space_group": "I4mm", "property": "Mössbauer parameters", "of": {"nucleus": "197Au"}, "method": {"name": "r²SCAN", "program": "dft", "known_error": "Those of linear gold(I) were 11 to 38% too small, and those of square-planar gold(III) up to 1.9 mm/s off, most of all where the measured one is near zero."}, "notes": ["Spin–orbit coupling is left out, which can move the gradients at and beside Au. In our tests it moved some heavy elements' by next to nothing, and Bi's in Bi₂Se₃ by over half.", "The line was fitted to shifts from −1.47 to +2.45 mm/s, so one outside that range may be further off."], "structure": {"cell": {"a": 4.623, "c": 10.344}, "sites": [["Sr", "2a", 0, 0, 0], ["Au", "2a", 0, 0, 0.3986], ["Au", "4b", 0, 0.5, 0.2435], ["Zn", "2a", 0, 0, 0.6371]], "relaxed_in": "r²SCAN", "starting_structure": "a calculated one from the Alexandria database"}, "values": {"sites": {"Au1": {"isomer_shift_mm_per_s": null, "quadrupole_splitting_mm_per_s": -1.16, "Vzz_1e21_V_per_m2": -11.0, "asymmetry": 0, "Vzz_axis": "along c (towards a neighbouring Zn)"}, "Au2": {"isomer_shift_mm_per_s": null, "quadrupole_splitting_mm_per_s": 1.52, "Vzz_1e21_V_per_m2": 14.3, "asymmetry": 0.09, "Vzz_axis": "along c"}}}, "ground_state": {"method": "r²SCAN", "program": "dft", "energy_above_hull_meV_per_atom": 56, "magnetic_order": "none"}, "notes_on_the_results": {"notes": ["The parameters are for atoms at rest. Velocities are for the γ ray of 77.3 keV. The splitting has the sign of eQVzz, for the ground level's tabulated quadrupole moment Q of +547 mb (Stone, IAEA, INDC(NDS)-0833, 2021). A site's number counts its element's sites in the structure's order.", "At Au1 the isomer shift comes out as +4.07 mm/s.", "At Au2 the isomer shift comes out as +4.03 mm/s.", "By Löwdin's projections in the DFT code, Au1's d orbitals hold 9.76 electrons, and dxy + dx²−y² − (dxz + dyz)/2 − dz² is +0.02, with z along the axis of Vzz; Au2's d orbitals hold 9.77 electrons, and dxy + dx²−y² − (dxz + dyz)/2 − dz² is 0.00, with z along the axis of Vzz. These counts move charge from anions to cations, so they compare only between sites with like neighbours, and to about 0.03 electron. A positive imbalance makes Vzz more positive, but uneven p orbitals, which aren't counted, often outweigh it.", "The isomer shift is against a source in Pt, from the density at the nucleus by a straight line that is fitted to the measured shifts of 12 sites. It misses those by nearly a fifth of their range, so the shift isn't given as a value."]}, "run_times": {"this_property": ["r²SCAN single point with electric field gradients (5 atoms, 3,888 k-points): 82 s on 4 vCPUs (Intel Xeon).", "r²SCAN single point with electric field gradients on a coarser k-mesh as a check (5 atoms, 1,600 k-points): 16 s on 4 vCPUs (Intel Xeon).", "r²SCAN single point (5 atoms, 864 k-points): 30 s on 4 vCPUs (AMD EPYC).", "Together these used 8.5 vCPU-minutes."]}}